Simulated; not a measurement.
{"formula": "YSF", "space_group": "P4/nmm", "property": "point defect", "of": {"defect": "F on S's site"}, "method": {"name": "HSE06 supercell at one k-point, with the atoms held where r²SCAN left them after a search in PBEsol, and corrected for its size", "program": "VASP 6.6.1, with our DFT code for the band gap and the permittivities, and pydefect 0.10.1 for the correction", "known_error": "This sort of defect wasn't checked systematically, but donors' levels deeper than 0.1 eV were 0.3 eV from measured ones on average, and anion vacancies' 0.5 eV."}, "notes": ["Charges from +1 to −1 were calculated, in a supercell of 48 atoms whose images lie 10.2 Å apart. There, at one mean-value k-point, away from Γ, VASP relaxed eleven defect structures with PBEsol, and then, with r²SCAN, the best at each charge that the defect held. A relaxation stops, often at its first step in the second functional, once it is predicted to gain under 4 meV more in the first or 8 meV in the second, and that gain is counted. One that runs out of steps may have up to 50 meV left. The size correction (after Kumagai and Oba) uses a static permittivity of 14.4 to 16.1 by axis.", "Only the nearest neighbours are listed, so longer bonds may be left out.", "A shallow level's depth isn't the hybrid's own, since the model takes its mass and permittivity from the study in r²SCAN.", "The remaining notes are on the crystal's structure and ground state.", "The gap in r²SCAN is typically 20 to 30% too narrow, by our tests."], "caution": "Some of these results are doubtful; see the notes after them.", "structure": {"origin_choice": 2, "cell": {"a": 3.777, "c": 6.822}, "sites": [["Y", "2c", 0.25, 0.25, 0.227], ["S", "2c", 0.25, 0.25, 0.6457], ["F", "2a", 0.75, 0.25, 0]], "relaxed_in": "r²SCAN", "starting_structure": "a calculated one from the Materials Project"}, "values": {"host_band_gap_eV": 2.28, "stable_charges": [1, 0], "transition_levels": [{"charges": "+1/0", "above_valence_band_eV": 2.26, "below_conduction_band_eV": 0.02, "kind": "shallow donor"}]}, "ground_state": {"method": "r²SCAN", "program": "our DFT code", "energy_above_hull_meV_per_atom": 0, "magnetic_order": "none"}, "notes_on_the_results": {"notes": ["VASP then ran HSE06 on two of the defect's structures and on the perfect cell, with the atoms held. Those are the states that were stable in r²SCAN or might become so, and the hybrid hasn't tested any other charge. The valence-band top is the perfect cell's highest level, moved by r²SCAN's step from its k-point to the true top, and the gap of 2.3 eV is HSE06's by our DFT code.", "As the Fermi level rises through the gap, the defect's charge goes from +1 to 0. (+1/0) is shallow: no deeper state of its electron was found, and a hydrogen-like model with a calculated band mass of 0.41 free-electron masses binds it by roughly 0.023 eV. No negative state was found to be stable in the gap.", "Counting from the valence-band top, the study from r²SCAN's energies, in the same gap, has (+1/0) shallow, about 0.023 eV from the conduction-band bottom by a hydrogen-like model.", "At a charge of +1, it has 2 Y at 2.34 Å, 4 F at 2.53 to 3.04 Å and 2 S at 3.25 Å, where S had 5 Y at 2.81 to 2.86 Å, 4 F at 3.07 Å and 4 S at 3.33 Å (of which 3 Y are now 3.21 to 3.38 Å away and 2 S are now 3.73 Å away), and lies 0.6 Å off the site.", "In HSE06 some of the charge is in a band at a charge of 0, so that state is left out.", "At a charge of −1 the extra electrons spread widely from each of the search's usual starting structures that settled in PBEsol, whose conduction band lies too low. So four distorted starting structures were relaxed again at a k-point where that band lies 0.84 eV higher. None gave a settled structure with those electrons localised in the gap. A DX centre isn't ruled out.", "These further numbers aren't settled. A state at a charge of 0 isn't counted, since some of the charge is in a band. If it is counted, then by HSE06's own states, at +1 and 0, (+1/0) lies 0.63 eV inside the conduction band. The energy of so spread an electron depends on the cell. At its one k-point, the perfect crystal's lowest empty level lies 0.91 eV above the conduction-band bottom, and the electron gains up to 0.17 eV by exchange with itself.", "The remaining notes are on the crystal's structure and ground state.", "Only estimates put some other structures of this formula higher, so one may still be lower. They rest partly on a stored DFT result in our DFT code's r²SCAN, and partly on a structure that a learned potential relaxed, and DFT didn't."]}, "run_times": {"this_property": ["Our DFT code, r²SCAN single point (6 atoms, 100 k-points): 4 s on 4 vCPUs (AMD EPYC).", "Our DFT code, HSE06 single point (6 atoms, 108 k-points): 10 s on 16 vCPUs (AMD EPYC).", "Our DFT code, r²SCAN single point with band energies (6 atoms, 216 k-points, bands at 4 k-points): 6 s on 4 vCPUs (AMD EPYC).", "Our DFT code, r²SCAN DFPT Γ-point phonons, permittivity and Born charges with their ground state (6 atoms, 150 k-points, further k-points of its own for the field's response): 30 s on 4 vCPUs (AMD EPYC).", "pydefect, finite-size charge corrections, 10 runs: 2 to 3 s each on 4 vCPUs, summing to 22 s.", "Its runs, timed or not, include those on the perfect crystal, and the semilocal search for the defect's structures."]}}